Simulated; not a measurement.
{"fragment": "CH2CNH", "formula": "C2H3N", "face": "NiAl(100)", "about": "Part of a network of reactions for the thermal atomic layer deposition of NiAl on itself. The slab was cut from the crystal at rev-vdW-DF2's lattice (a = 2.881 Å), and is 8.6 Å thick, with its lowest 57% of atoms held and Al outermost. In rev-vdW-DF2 its surface energy is 26% above that of the lowest face that was tried, (110), at chemical potentials midway between those of the film's equilibria with its two neighbouring solids. In rev-vdW-DF2's tests of this slab with Cl, CO and an adatom, a finer k-mesh than the energies' moved an energy of adsorption by up to 0.02 eV (1.4%), a wider cell (where the site was the same) by 0.007 eV (0.4%), and more held layers by 0.03 eV (1.9%), where the percentages are of those energies' mean size.", "method": "Plane-wave PAW DFT. rev-vdW-DF2 made the structures and vibrations, from starts that learned potentials proposed, and r²SCAN+rVV10, optB88-vdW and RPBE are single points on those structures. optB88-vdW is close kin to rev-vdW-DF2, so their agreement shows little, and RPBE has no dispersion, so it binds large fragments too weakly. A star marks what is adsorbed. Each fragment is alone in its cell on a clean face, where a film that grows is crowded and rough. Energies are electronic, with no zero-point energy unless they say so. The slab is Al48Ni36, with its lowest 48 atoms held, in a cell of 1.00 nm² by 25 Å, with a dipole correction. Its k-mesh is 2×2 shifted for structures and 3×3 shifted for energies, which are extrapolated from a Gaussian smearing of 0.2 eV. Each energy had a search for lower electronic states. rev-vdW-DF2's also tested for a magnet, and the other methods have spin only where it found one. Free molecules and solids were relaxed in rev-vdW-DF2 too, in cells and meshes of their own, and each method has one cutoff for them and the slab. Atoms count as bonded within 1.22 times the sum of their covalent radii plus 0.1 Å, and hollows of different stacking aren't told apart. Wavenumbers are with the slab held still, so by the reduced mass the stretch of a bond to one of its atoms is too low, by up to about half where that atom is much the lighter.", "search": "The learned potential PET-MAD relaxed 112 starts, which were made by docking it at random sites. It then tried 64 changes to the lowest. Another learned potential relaxed 144 more starts. DFT relaxed 2 of the proposed structures.", "known_errors": ["Against 9 binding energies of H, O and small molecules on Ru, Rh and Ir, derived from measurements, the mean absolute error was 0.33 eV (29% of the mean size) in rev-vdW-DF2, 0.49 (43%) in r²SCAN+rVV10, 0.33 (29%) in optB88-vdW and 0.29 (25%) in RPBE. In rev-vdW-DF2, all of them were too strong. RPBE's error is mostly that of NH₃ and two alkanes, which it binds too weakly or not at all. In rev-vdW-DF2, 7 differences between them of over 0.2 eV (0.61 on average) were 25% off, and 100% had the right sign. So rev-vdW-DF2 missed our pass mark (0.2 eV and 25%, with differences under 50% off and 85% right in sign). Trends between faces are barely tested. No measured case had a halogen, a precursor or a large ligand, or was on Mo or a compound.", "A random 75 early fragments were searched again, about three times as hard and from another seed. In rev-vdW-DF2 that found a state over 0.1 eV lower (3% of a mean formation energy) in 6 of them, by at most 0.8 eV. The larger ones among them had had about 50 to 65 starts on PET-MAD, where later ones have 112."], "first_starts_that_became_something_else_on_PET-MAD": {"CH2CN* + H*": 6, "CHCNH* + H*": 1}, "adsorption_energy_eV": {"reaction": "CH2CNH(g) → CH2CNH*", "rev-vdW-DF2": -3.41, "r²SCAN+rVV10": -3.68, "optB88-vdW": -3.46, "RPBE": -2.59, "range": "1.09 eV, 33% of their mean size (0.27 eV without RPBE)", "signs": "agree"}, "formation_energy_eV": {"reaction": "2 CH4(g) + NH3(g) → CH2CNH* + 4 H2(g)", "rev-vdW-DF2": 0.89, "r²SCAN+rVV10": 1.1, "optB88-vdW": 0.77, "RPBE": 1.84, "range": "1.07 eV, 93% of their mean size (0.33 eV without RPBE)", "signs": "agree"}, "desorption": {"about": "Whole, by detailed balance with an ideal gas, assuming that every collision sticks with no barrier, on 15 sites a nm². It may react sooner. The adsorbate's atoms vibrate harmonically on a rigid slab, with imaginary modes and those under 50 cm⁻¹ raised to that, which understates the entropy of what is loosely bound.", "°C": [200, 300, 400], "rev-vdW-DF2_zero_point_change_on_adsorbing_eV": 0.1, "free_energy_of_adsorption_at_10_Pa_eV": {"rev-vdW-DF2": [-1.97, -1.69, -1.4], "r²SCAN+rVV10": [-2.24, -1.95, -1.67], "optB88-vdW": [-2.03, -1.74, -1.45], "RPBE": [-1.15, -0.86, -0.58]}, "log10_rate_constant_per_s": {"rev-vdW-DF2": [-16.9, -10.8, -6.5], "r²SCAN+rVV10": [-19.8, -13.1, -8.5], "optB88-vdW": [-17.5, -11.2, -6.8], "RPBE": [-8.2, -3.5, -0.3], "range": [11.6, 9.6, 8.2], "range_without_RPBE": [2.9, 2.3, 2.0]}}, "in_rev-vdW-DF2": {"bonded": "C to 1 Al (×2); N to 1 Al", "bonds_to_the_slab_Å": {"C1–Al(s)": [2.16], "C4–Al(s)": [2.03], "N5–Al(s)": [1.93]}, "own_bonds_Å": {"C1–H2": 1.1, "C1–H3": 1.1, "C1–C4": 1.43, "C4–N5": 1.34, "N5–H6": 1.03}, "bader_charge_e": -1.65, "bader_charges_e": {"C1": -0.51, "H2": 0.01, "H3": 0.03, "C4": -0.1, "N5": -1.41, "H6": 0.34}, "work_function_eV": {"clean": 4.22, "with_it": 3.97}, "largest_move_of_a_slab_atom_Å": 0.15, "wavenumbers_cm-1": "165 189 256 338 401 442 605 696 742 866 985 1101 1291 1336 1413 2944 3029 3286", "poses_and_their_eV_above_it_on_the_structures_mesh": [["C to 1 Al; C to 2 Al; N to 2 Al", 0.0], ["C to 1 Al (×2); N to 1 Al", 0.0]], "structure_Å": "C1 0.00 0.00 2.13; H2 0.82 0.18 2.84; H3 -0.92 0.55 2.37; C4 -0.18 -1.33 1.62; N5 0.73 -2.31 1.78; H6 1.48 -2.12 2.46; Al(s) 0.30 0.74 0.12; Al(s) -1.39 -1.60 0.01; Al(s) 1.05 -3.17 0.08"}, "run_times": ["a search for a fragment's poses with the learned potential PET-MAD (90 atoms): 354 s on 16 vCPUs (Intel Xeon).", "relaxations with a learned potential, and not DFT (90 atoms): 21 s on one shared H100.", "rev-vdW-DF2 relaxation of a slab, 3 runs (84 to 90 atoms): 52 to 58 s each on 16 vCPUs (AMD EPYC, Intel Xeon).", "rev-vdW-DF2 single point on a slab, with a search for lower electronic states, 4 runs (84 to 90 atoms): 25 to 516 s each on 16 vCPUs (AMD EPYC, Intel Xeon).", "r²SCAN+rVV10 single point on a slab, with a search for lower electronic states, 2 runs (84 to 90 atoms): 137 to 214 s each on 16 vCPUs (AMD EPYC, Intel Xeon).", "optB88-vdW single point on a slab, with a search for lower electronic states, 2 runs (84 to 90 atoms): 37 to 164 s each on 16 vCPUs (AMD EPYC, Intel Xeon).", "RPBE single point on a slab, with a search for lower electronic states, 2 runs (84 to 90 atoms): 32 to 58 s each on 16 vCPUs (AMD EPYC, Intel Xeon).", "rev-vdW-DF2 force constants of an adsorbate by finite differences in the DFT code (90 atoms): 1,209 s on 16 vCPUs (Intel Xeon)."]}